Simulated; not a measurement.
{"material": "β-Al₀.₇₅In₀.₂₅GaO₃/β-AlGaO₃ on β-Ga₂O₃(010)", "family": "junctions of β-Ga₂O₃'s alloys", "design": {"substrate": "beta-Ga2O3", "face": "010", "first": "beta-Al0.75In0.25GaO3", "second": "beta-AlGaO3"}, "junction": "β-Al₀.₇₅In₀.₂₅GaO₃/β-AlGaO₃ on β-Ga₂O₃(010)", "structure": "β-gallia", "substrate": "β-Ga₂O₃", "face": "(010)", "method": {"program": "dft", "version": "0.2.0 for most permittivities and relaxations of superlattices", "settings": "PAW at 520 eV. Each layer is relaxed in r²SCAN as a strained bulk crystal. Its band edges are those of a dielectric-dependent hybrid, which is PBE0 with its share of exact exchange set once to the inverse of the layer's electronic permittivity in r²SCAN. r²SCAN adds the shifts from a finer k-mesh and from spin–orbit coupling. The potentials at the atoms of an r²SCAN superlattice line up the two layers, whose middles are held while the interfaces relax, and the barriers are the mean of its two interfaces'."}, "check_against_measurements": {"summary": "The barrier for electrons was compared with 10 measured junctions of β-(Al,Ga)₂O₃ on β-Ga₂O₃ (Bhuiyan et al., 2020, 2021 and 2023; Wakabayashi et al., 2018), each a valence offset from photoemission plus measured gaps, with up to 52% Al, which was rounded to eighths. Its mean error was 0.07 eV in a value and 0.12 eV in a change between two junctions, but nine of the ten come from one laboratory and are uncertain by 0.15 to 0.2 eV, and four are on (100), which isn't offered here since its calculated value depends by up to 0.2 eV on where the alloy's cell is cut. The barrier for holes, on which the type of alignment rests, failed its check, and the face's effect, alloys with In or more Al, other substrates and the gaps are unchecked.", "properties": {"barrier for electrons": {"bar": "met", "least_change_taken_as_resolved": "0.2 eV"}}, "failed": {"barrier for holes": "an error in a change of 0.133 eV, against a bar of 0.06 and 0.125 for predicting no change"}}, "warnings": "An alloy is one small ordered cell, the interfaces are undoped, and the atoms don't vibrate. Whether a layer could be grown, or would relax its strain, separate or take another structure, is untested.", "definitions": "The barrier for electrons is the second layer's conduction edge less the first's, and that for holes is the first's valence edge less the second's. Of the four methods, the last is the result, and the only one that the check against measurements speaks of. The substrate only sets the lattice in the plane. Strain is positive under tension, against a lattice that in an alloy is interpolated linearly between calculated ones.", "barriers_from_the_first_layer_into_the_second_eV": {"r²SCAN": {"electrons": 0.492, "holes": -0.095}, "HSE06": {"electrons": 0.5, "holes": -0.064}, "dielectric-dependent hybrid": {"electrons": 0.549, "holes": 0.026}, "that hybrid with spin–orbit coupling": {"electrons": 0.549, "holes": 0.026}}, "calculated_alignment": "between straddling and staggered, as one barrier is under 0.1 eV", "layers": [{"material": "β-Al₀.₇₅In₀.₂₅GaO₃", "is_an_ordered_model_of_an_alloy": true, "strains_along_the_cell_vectors_in_the_plane_percent": [0.33, -0.11], "principal_strains_in_the_plane_percent": [-0.4, 0.45], "strain_along_the_growth_percent": -0.47, "mean_bonds_A": {"In–O": 2.131, "Al–O": 1.947, "Ga–O in tetrahedra": 1.845}, "electronic_permittivity_r2scan": 3.49, "share_of_exact_exchange": 0.286, "orbitals_of_the_edges_r2scan": {"valence": {"O 2p": 0.982, "Ga 3d": 0.01}, "conduction": {"O 2s": 0.293, "O 2p": 0.073, "In 5s": 0.152, "Al 3s": 0.122, "Ga 4s": 0.344, "Ga 4p": 0.009}}, "gap_eV": {"r²SCAN": 3.34, "HSE06": 4.446, "dielectric-dependent hybrid": 5.54, "that hybrid with spin–orbit coupling": 5.541}, "structure_before_relaxing_A": {"symbols": ["O", "O", "O", "O", "O", "O", "O", "O", "O", "O", "O", "O", "In", "Al", "Al", "Al", "Ga", "Ga", "Ga", "Ga"], "cell": [[5.809, 0.0, 0.0], [-2.925066, 11.899769, 0.0], [0.0, 0.0, 3.036584]], "positions": [[0.156354, 1.963462, 0.0], [2.764431, 2.05866, 0.0], [0.04208, 5.902285, 0.0], [2.841854, 5.997484, 0.0], [0.119503, 9.841109, 0.0], [2.72758, 9.936307, 0.0], [4.304387, 0.047599, 1.518292], [1.582036, 3.891225, 1.518292], [4.190113, 3.986423, 1.518292], [-1.306179, 7.913346, 1.518292], [1.301898, 8.008545, 1.518292], [-1.420453, 11.85217, 1.518292], [2.990452, 4.045922, 0.0], [-0.106518, 7.853848, 0.0], [1.356015, 1.903963, 1.518292], [1.527919, 9.995806, 1.518292], [4.354899, 1.070979, 0.0], [-1.470965, 10.82879, 0.0], [-0.008432, 4.878905, 1.518292], [2.892366, 7.020864, 1.518292]]}, "structure_after_relaxing_A": {"symbols": ["O", "O", "O", "O", "O", "O", "O", "O", "O", "O", "O", "O", "In", "Al", "Al", "Al", "Ga", "Ga", "Ga", "Ga"], "cell": [[5.809, 0.0, 0.0], [-2.925066, 11.899769, 0.0], [0.0, 0.0, 3.022739]], "positions": [[0.15985, 1.788533, 0.0], [2.67447, 1.894332, 0.0], [0.103557, 6.046515, 0.0], [2.884004, 6.193272, 0.0], [0.131325, 9.831869, 0.0], [2.664184, 9.924604, 0.0], [4.281966, -0.064807, 1.511369], [1.447358, 3.770588, 1.511369], [4.373419, 3.959601, 1.511369], [-1.195848, 7.972576, 1.511369], [1.287106, 8.108012, 1.511369], [-1.465964, 11.813845, 1.511369], [2.966669, 4.07, 0.0], [-0.04586, 7.923644, 0.0], [1.293832, 1.773036, 1.511369], [1.485024, 10.006735, 1.511369], [4.314647, 0.98351, 0.0], [-1.50261, 10.774258, 0.0], [0.042886, 4.99252, 1.511369], [2.939327, 7.235049, 1.511369]]}}, {"material": "β-AlGaO₃", "is_an_ordered_model_of_an_alloy": true, "strains_along_the_cell_vectors_in_the_plane_percent": [1.66, 1.85], "principal_strains_in_the_plane_percent": [1.64, 1.93], "strain_along_the_growth_percent": -1.58, "mean_bonds_A": {"Al–O": 1.942, "Ga–O in tetrahedra": 1.854}, "electronic_permittivity_r2scan": 3.37, "share_of_exact_exchange": 0.297, "orbitals_of_the_edges_r2scan": {"valence": {"O 2p": 0.981, "Ga 4p": 0.008}, "conduction": {"O 2s": 0.3, "O 2p": 0.061, "Al 3s": 0.198, "Ga 4s": 0.422, "Ga 4p": 0.018}}, "gap_eV": {"r²SCAN": 3.737, "HSE06": 4.881, "dielectric-dependent hybrid": 6.115, "that hybrid with spin–orbit coupling": 6.116}, "structure_before_relaxing_A": {"symbols": ["O", "O", "O", "O", "O", "O", "O", "O", "O", "O", "O", "O", "Al", "Al", "Al", "Al", "Ga", "Ga", "Ga", "Ga"], "cell": [[5.809, 0.0, 0.0], [-2.925066, 11.899769, 0.0], [0.0, 0.0, 2.942612]], "positions": [[0.156354, 1.963462, 0.0], [2.764431, 2.05866, 0.0], [0.04208, 5.902285, 0.0], [2.841854, 5.997484, 0.0], [0.119503, 9.841109, 0.0], [2.72758, 9.936307, 0.0], [4.304387, 0.047599, 1.471306], [1.582036, 3.891225, 1.471306], [4.190113, 3.986423, 1.471306], [-1.306179, 7.913346, 1.471306], [1.301898, 8.008545, 1.471306], [-1.420453, 11.85217, 1.471306], [2.990452, 4.045922, 0.0], [-0.106518, 7.853848, 0.0], [1.356015, 1.903963, 1.471306], [1.527919, 9.995806, 1.471306], [4.354899, 1.070979, 0.0], [-1.470965, 10.82879, 0.0], [-0.008432, 4.878905, 1.471306], [2.892366, 7.020864, 1.471306]]}, "structure_after_relaxing_A": {"symbols": ["O", "O", "O", "O", "O", "O", "O", "O", "O", "O", "O", "O", "Al", "Al", "Al", "Al", "Ga", "Ga", "Ga", "Ga"], "cell": [[5.809, 0.0, 0.0], [-2.925066, 11.899769, 0.0], [0.0, 0.0, 2.927117]], "positions": [[0.203395, 1.934882, 0.0], [2.757639, 2.091436, -0.0], [0.047462, 5.9645, 0.0], [2.836473, 5.935269, 0.0], [0.126295, 9.808333, 0.0], [2.680539, 9.964887, 0.0], [4.299005, -0.014615, 1.463558], [1.588828, 3.858448, 1.463558], [4.143072, 4.015002, 1.463558], [-1.259138, 7.884767, 1.463558], [1.295106, 8.041321, 1.463558], [-1.415071, 11.914385, 1.463558], [2.954693, 4.054115, 0.0], [-0.070759, 7.845654, -0.0], [1.391774, 1.89577, 1.463558], [1.49216, 10.003999, 1.463558], [4.36664, 1.090225, 0.0], [-1.482705, 10.809544, 0.0], [-0.020172, 4.85966, 1.463558], [2.904107, 7.040109, 1.463558]]}}], "superlattice": {"thicknesses_A": {"β-Al₀.₇₅In₀.₂₅GaO₃": 10.6, "β-AlGaO₃": 10.2}, "atoms_held": [2, 5, 9, 12, 16, 19, 22, 25, 29, 32, 36, 39, 44, 47, 50, 53, 58, 61, 64, 67, 71, 74, 78, 81, 85, 88, 93, 96, 100, 103, 107, 110, 113, 116, 121, 124, 127, 130, 135, 138], "structure_before_relaxing_A": {"symbols": ["O", "O", "O", "O", "O", "O", "O", "O", "O", "O", "O", "O", "O", "O", "O", "O", "O", "O", "O", "O", "O", "O", "O", "O", "O", "O", "O", "O", "O", "O", "O", "O", "O", "O", "O", "O", "O", "O", "O", "O", "O", "O", "In", "In", "In", "In", "Al", "Al", "Al", "Al", "Al", "Al", "Al", "Al", "Al", "Al", "Ga", "Ga", "Ga", "Ga", "Ga", "Ga", "Ga", "Ga", "Ga", "Ga", "Ga", "Ga", "Ga", "Ga", "O", "O", "O", "O", "O", "O", "O", "O", "O", "O", "O", "O", "O", "O", "O", "O", "O", "O", "O", "O", "O", "O", "O", "O", "O", "O", "O", "O", "O", "O", "O", "O", "O", "O", "O", "O", "O", "O", "O", "O", "O", "O", "Al", "Al", "Al", "Al", "Al", "Al", "Al", "Al", "Al", "Al", "Al", "Al", "Al", "Al", "Ga", "Ga", "Ga", "Ga", "Ga", "Ga", "Ga", "Ga", "Ga", "Ga", "Ga", "Ga", "Ga", "Ga"], "cell": [[5.809, 0.0, 0.0], [-2.925066, 11.899769, 0.0], [0.0, 0.0, 20.824496]], "positions": [[0.15985, 1.788533, 0.0], [0.15985, 1.788533, 3.022739], [0.15985, 1.788533, 6.045478], [0.15985, 1.788533, 9.068217], [2.67447, 1.894332, 3.022739], [2.67447, 1.894332, 6.045478], [2.67447, 1.894332, 9.068217], [0.103557, 6.046515, 0.0], [0.103557, 6.046515, 3.022739], [0.103557, 6.046515, 6.045478], [0.103557, 6.046515, 9.068217], [2.884004, 6.193272, 3.022739], [2.884004, 6.193272, 6.045478], [2.884004, 6.193272, 9.068217], [0.131325, 9.831869, 0.0], [0.131325, 9.831869, 3.022739], [0.131325, 9.831869, 6.045478], [0.131325, 9.831869, 9.068217], [2.664184, 9.924604, 3.022739], [2.664184, 9.924604, 6.045478], [2.664184, 9.924604, 9.068217], [1.3569, 11.834962, 1.511369], [1.3569, 11.834962, 4.534108], [1.3569, 11.834962, 7.556847], [1.447358, 3.770588, 1.511369], [1.447358, 3.770588, 4.534108], [1.447358, 3.770588, 7.556847], [1.447358, 3.770588, 10.579586], [4.373419, 3.959601, 1.511369], [4.373419, 3.959601, 4.534108], [4.373419, 3.959601, 7.556847], [-1.195848, 7.972576, 1.511369], [-1.195848, 7.972576, 4.534108], [-1.195848, 7.972576, 7.556847], [-1.195848, 7.972576, 10.579586], [1.287106, 8.108012, 1.511369], [1.287106, 8.108012, 4.534108], [1.287106, 8.108012, 7.556847], [-1.465964, 11.813845, 1.511369], [-1.465964, 11.813845, 4.534108], [-1.465964, 11.813845, 7.556847], [-1.465964, 11.813845, 10.579586], [2.966669, 4.07, 0.0], [2.966669, 4.07, 3.022739], [2.966669, 4.07, 6.045478], [2.966669, 4.07, 9.068217], [-0.04586, 7.923644, 3.022739], [-0.04586, 7.923644, 6.045478], [-0.04586, 7.923644, 9.068217], [1.293832, 1.773036, 1.511369], [1.293832, 1.773036, 4.534108], [1.293832, 1.773036, 7.556847], [1.485024, 10.006735, 1.511369], [1.485024, 10.006735, 4.534108], [1.485024, 10.006735, 7.556847], [1.485024, 10.006735, 10.579586], [4.314647, 0.98351, 0.0], [4.314647, 0.98351, 3.022739], [4.314647, 0.98351, 6.045478], [4.314647, 0.98351, 9.068217], [-1.50261, 10.774258, 3.022739], [-1.50261, 10.774258, 6.045478], [-1.50261, 10.774258, 9.068217], [0.042886, 4.99252, 1.511369], [0.042886, 4.99252, 4.534108], [0.042886, 4.99252, 7.556847], [2.939327, 7.235049, 1.511369], [2.939327, 7.235049, 4.534108], [2.939327, 7.235049, 7.556847], [2.939327, 7.235049, 10.579586], [0.203395, 1.934882, 12.043145], [0.203395, 1.934882, 14.970262], [0.203395, 1.934882, 17.897379], [2.757639, 2.091436, 12.043145], [2.757639, 2.091436, 14.970262], [2.757639, 2.091436, 17.897379], [2.757639, 2.091436, 0.0], [0.047462, 5.9645, 12.043145], [0.047462, 5.9645, 14.970262], [0.047462, 5.9645, 17.897379], [2.836473, 5.935269, 12.043145], [2.836473, 5.935269, 14.970262], [2.836473, 5.935269, 17.897379], [2.836473, 5.935269, 0.0], [0.126295, 9.808333, 12.043145], [0.126295, 9.808333, 14.970262], [0.126295, 9.808333, 17.897379], [2.680539, 9.964887, 12.043145], [2.680539, 9.964887, 14.970262], [2.680539, 9.964887, 17.897379], [2.680539, 9.964887, 0.0], [1.373939, 11.885154, 10.579586], [1.373939, 11.885154, 13.506703], [1.373939, 11.885154, 16.43382], [1.373939, 11.885154, 19.360937], [1.588828, 3.858448, 13.506703], [1.588828, 3.858448, 16.43382], [1.588828, 3.858448, 19.360937], [4.143072, 4.015002, 10.579586], [4.143072, 4.015002, 13.506703], [4.143072, 4.015002, 16.43382], [4.143072, 4.015002, 19.360937], [-1.259138, 7.884767, 13.506703], [-1.259138, 7.884767, 16.43382], [-1.259138, 7.884767, 19.360937], [1.295106, 8.041321, 10.579586], [1.295106, 8.041321, 13.506703], [1.295106, 8.041321, 16.43382], [1.295106, 8.041321, 19.360937], [1.509995, 0.014616, 13.506703], [1.509995, 0.014616, 16.43382], [1.509995, 0.014616, 19.360937], [2.954693, 4.054115, 12.043145], [2.954693, 4.054115, 14.970262], [2.954693, 4.054115, 17.897379], [-0.070759, 7.845654, 12.043145], [-0.070759, 7.845654, 14.970262], [-0.070759, 7.845654, 17.897379], [-0.070759, 7.845654, 0.0], [1.391774, 1.89577, 10.579586], [1.391774, 1.89577, 13.506703], [1.391774, 1.89577, 16.43382], [1.391774, 1.89577, 19.360937], [1.49216, 10.003999, 13.506703], [1.49216, 10.003999, 16.43382], [1.49216, 10.003999, 19.360937], [4.36664, 1.090225, 12.043145], [4.36664, 1.090225, 14.970262], [4.36664, 1.090225, 17.897379], [-1.482705, 10.809544, 12.043145], [-1.482705, 10.809544, 14.970262], [-1.482705, 10.809544, 17.897379], [-1.482705, 10.809544, 0.0], [-0.020172, 4.85966, 10.579586], [-0.020172, 4.85966, 13.506703], [-0.020172, 4.85966, 16.43382], [-0.020172, 4.85966, 19.360937], [2.904107, 7.040109, 13.506703], [2.904107, 7.040109, 16.43382], [2.904107, 7.040109, 19.360937]]}, "structure_after_relaxing_A": {"symbols": ["O", "O", "O", "O", "O", "O", "O", "O", "O", "O", "O", "O", "O", "O", "O", "O", "O", "O", "O", "O", "O", "O", "O", "O", "O", "O", "O", "O", "O", "O", "O", "O", "O", "O", "O", "O", "O", "O", "O", "O", "O", "O", "In", "In", "In", "In", "Al", "Al", "Al", "Al", "Al", "Al", "Al", "Al", "Al", "Al", "Ga", "Ga", "Ga", "Ga", "Ga", "Ga", "Ga", "Ga", "Ga", "Ga", "Ga", "Ga", "Ga", "Ga", "O", "O", "O", "O", "O", "O", "O", "O", "O", "O", "O", "O", "O", "O", "O", "O", "O", "O", "O", "O", "O", "O", "O", "O", "O", "O", "O", "O", "O", "O", "O", "O", "O", "O", "O", "O", "O", "O", "O", "O", "O", "O", "Al", "Al", "Al", "Al", "Al", "Al", "Al", "Al", "Al", "Al", "Al", "Al", "Al", "Al", "Ga", "Ga", "Ga", "Ga", "Ga", "Ga", "Ga", "Ga", "Ga", "Ga", "Ga", "Ga", "Ga", "Ga"], "cell": [[5.809, 0.0, 0.0], [-2.925066, 11.899769, 0.0], [0.0, 0.0, 20.824496]], "positions": [[0.166972, 1.852314, 0.025368], [0.158026, 1.802833, 3.034256], [0.15985, 1.788533, 6.045478], [0.166611, 1.847707, 9.065315], [2.673673, 1.899606, 3.038078], [2.67447, 1.894332, 6.045478], [2.687925, 1.914126, 9.060006], [0.070359, 6.000152, 0.007166], [0.101772, 6.042898, 3.026657], [0.103557, 6.046515, 6.045478], [0.069366, 5.994153, 9.083124], [2.884218, 6.187918, 3.037547], [2.884004, 6.193272, 6.045478], [2.862439, 6.170502, 9.024701], [0.128676, 9.824809, 0.023813], [0.132459, 9.835449, 3.030173], [0.131325, 9.831869, 6.045478], [0.127385, 9.820854, 9.070301], [2.66692, 9.918774, 3.032341], [2.664184, 9.924604, 6.045478], [2.66671, 9.938903, 9.049761], [1.359603, 11.842034, 1.534968], [1.3569, 11.834962, 4.534108], [1.357229, 11.837786, 7.555024], [1.464523, 3.774059, 1.511969], [1.447358, 3.770588, 4.534108], [1.463343, 3.773122, 7.569944], [1.526114, 3.816047, 10.689441], [4.381321, 3.935104, 1.500629], [4.373419, 3.959601, 4.534108], [4.369929, 3.947976, 7.5765], [-1.19577, 7.970145, 1.532109], [-1.195848, 7.972576, 4.534108], [-1.194002, 7.965614, 7.554382], [-1.231926, 7.926395, 10.55722], [1.279813, 8.102746, 1.531187], [1.287106, 8.108012, 4.534108], [1.281818, 8.103046, 7.555547], [-1.467515, 11.832811, 1.533015], [-1.465964, 11.813845, 4.534108], [-1.466064, 11.82786, 7.550936], [-1.441076, 11.860833, 10.546737], [2.989101, 4.078914, -0.026946], [2.974013, 4.073261, 3.016559], [2.966669, 4.07, 6.045478], [2.989865, 4.075455, 9.119309], [-0.043487, 7.920594, 3.031147], [-0.04586, 7.923644, 6.045478], [-0.056819, 7.891181, 9.068951], [1.304794, 1.795457, 1.534683], [1.293832, 1.773036, 4.534108], [1.30393, 1.793265, 7.547673], [1.479667, 10.008305, 1.532208], [1.485024, 10.006735, 4.534108], [1.483057, 10.004262, 7.554001], [1.487552, 10.002591, 10.54765], [4.335712, 1.007646, 0.04306], [4.315411, 0.996516, 3.03775], [4.314647, 0.98351, 6.045478], [4.334822, 1.001369, 9.050725], [-1.502976, 10.773548, 3.029373], [-1.50261, 10.774258, 6.045478], [-1.496488, 10.784693, 9.057084], [0.049525, 4.974412, 1.527943], [0.042886, 4.99252, 4.534108], [0.046974, 4.977528, 7.550418], [2.937036, 7.246625, 1.541858], [2.939327, 7.235049, 4.534108], [2.937782, 7.239986, 7.546727], [2.917748, 7.131693, 10.575397], [0.201272, 1.869363, 12.038104], [0.203395, 1.934882, 14.970262], [0.201632, 1.881248, 17.891129], [2.751671, 2.067058, 12.043534], [2.757639, 2.091436, 14.970262], [2.749488, 2.069207, 17.896529], [2.687483, 1.91601, 0.035675], [0.069817, 6.012102, 12.055852], [0.047462, 5.9645, 14.970262], [0.07211, 6.010156, 17.869666], [2.840711, 5.957617, 12.005212], [2.836473, 5.935269, 14.970262], [2.841502, 5.959557, 17.927625], [2.863417, 6.17191, 0.071159], [0.125464, 9.812685, 12.042872], [0.126295, 9.808333, 14.970262], [0.127373, 9.815971, 17.884673], [2.673339, 9.948203, 12.025202], [2.680539, 9.964887, 14.970262], [2.678339, 9.947349, 17.902952], [2.667478, 9.936937, 0.043602], [1.364509, 11.856545, 10.556574], [1.373844, 11.878922, 13.505976], [1.373939, 11.885154, 16.43382], [1.36739, 11.85894, 19.366825], [1.586252, 3.86007, 13.513163], [1.588828, 3.858448, 16.43382], [1.52679, 3.821021, 19.236866], [4.254668, 3.990663, 10.773041], [4.143508, 4.028361, 13.538303], [4.143072, 4.015002, 16.43382], [4.258885, 3.987425, 19.16029], [-1.263539, 7.891263, 13.503993], [-1.259138, 7.884767, 16.43382], [-1.231624, 7.931532, 19.366577], [1.289065, 8.073739, 10.55774], [1.297633, 8.047116, 13.507065], [1.295106, 8.041321, 16.43382], [1.288614, 8.076368, 19.36643], [1.510928, -0.002136, 13.49834], [1.509995, 0.014616, 16.43382], [1.48478, -0.035925, 19.375197], [2.951221, 4.043205, 12.101539], [2.954693, 4.054115, 14.970262], [2.948838, 4.047171, 17.843185], [-0.066039, 7.876922, 12.042149], [-0.070759, 7.845654, 14.970262], [-0.062462, 7.873782, 17.887856], [-0.055119, 7.894648, 0.023031], [1.344453, 1.829256, 10.553413], [1.385954, 1.872947, 13.498368], [1.391774, 1.89577, 16.43382], [1.347817, 1.830714, 19.367851], [1.492096, 10.005311, 13.504881], [1.49216, 10.003999, 16.43382], [1.487583, 10.006772, 19.374297], [4.351228, 1.065296, 12.025693], [4.36664, 1.090225, 14.970262], [4.35362, 1.077884, 17.906017], [-1.491771, 10.792175, 12.032577], [-1.482705, 10.809544, 14.970262], [-1.489162, 10.798506, 17.890424], [-1.497298, 10.78355, 0.032886], [0.013592, 4.919245, 10.592837], [-0.021563, 4.873632, 13.499133], [-0.020172, 4.85966, 16.43382], [0.013456, 4.919985, 19.329229], [2.902391, 7.038521, 13.498291], [2.904107, 7.040109, 16.43382], [2.91845, 7.13855, 19.34911]]}}, "run_times": ["r²SCAN relaxation of a strained layer in the DFT code, 2 runs (20 atoms): 23 to 59 s each on 16 vCPUs (AMD EPYC).", "r²SCAN bands and permittivity of a strained layer in the DFT code, 2 runs (20 atoms): 193 to 622 s each on 16 vCPUs (AMD EPYC, Intel Xeon).", "r²SCAN, HSE06, dielectric-dependent hybrid and spin–orbit levels of a strained layer in the DFT code, 2 runs (20 atoms): 45 to 78 s each on 16 vCPUs (AMD EPYC).", "r²SCAN relaxation of the superlattice (140 atoms): 103 s on 16 vCPUs (AMD EPYC)."]}